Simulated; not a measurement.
{"formula": "Y2AgAu2", "space_group": "P4/mbm", "property": "optical response and colour of a metal", "method": {"name": "r²SCAN", "program": "dft", "known_error": "In our tests on 21 metals, its reflectance near 633 nm missed the measured one by 4 percentage points in the median, but by 19 to 28 in copper, TiN and AuAl₂, and in an earlier test by 38 in VN."}, "notes": ["The spectrum is that of independent particles, without local fields or spin–orbit coupling. The free electrons' damping isn't calculated, but taken as 0.1 eV. The transitions between bands are smeared by 0.1 eV, and their lifetimes, which would smooth peaks and dips, are left out.", "A reflectance is a flat surface's at normal incidence, and the colour is that of its mirror reflection in daylight. They and ε are means over polarisations. The film is free-standing and has that mean ε, and the sunlight is AM1.5G. The sphere is far smaller than the wavelength, and a value for a range is a mean over photon energy. The dip is the lowest clear local minimum from 390 to 750 nm, and its place is only rough.", "r²SCAN puts the filled d bands of Ag and Au too high, so any transitions from them begin too low, in a true metal by some tenths of an eV.", "The lowest plasmon is taken as the first energy at which ε₁ rises through zero with an ε₂ under 2, or under 5 if that zero is sharp. The strongest peak of energy loss can lie far higher. Over 8 eV ε₁ often grazes zero, so the plasmon can be many eV wide, and another zero could have counted. Its energy hasn't been tested against measurement."], "structure": {"cell": {"a": 7.828, "c": 3.737}, "sites": [["Y", "4g", 0.1684, 0.6684, 0], ["Ag", "2b", 0, 0, 0.5], ["Au", "4h", 0.3688, 0.8688, 0.5]], "relaxed_in": "r²SCAN", "starting_structure": "a calculated one from the Open Quantum Materials Database"}, "values": {"unscreened_plasma_energy_of_free_electrons_eV": 4.28, "least_unscreened_plasma_energy_over_polarisations_eV": 4.16, "polarisation_of_plasmon_and_onset": "none, as they are those of the mean ε", "lowest_plasmon_eV": 11.15, "interband_onset_eV": null, "reflectance_percent": {"450 nm": 36, "550 nm": 56, "633 nm": 67, "650 nm": 67}, "permittivity_at_633_nm": {"ε1": -9.7, "ε2": 11}, "dip_in_reflectance": {"wavelength_nm": 440, "reflectance_percent": 35}, "interband_ε2": {"0.5 eV": 74, "0.75 eV": 45, "1 eV": 24, "1.25 eV": 20, "1.5 eV": 19, "2 eV": 9.9, "3 eV": 6.9, "5 eV": 6.4}, "plasmonic_quality_−ε1/ε2_at_633_nm": 0.88, "colour_CIELAB": {"L*": 80, "a*": 2, "b*": 20, "C*": 20}, "sunlight_absorbed_by_an_opaque_piece_percent": 37, "daylight_through_a_10_nm_film_percent": 45, "width_of_hyperbolic_range_eV": 0.0, "absorption_of_a_small_sphere_in_water_um2_per_um3": {"400 to 700 nm": 31, "700 to 1350 nm": 6.0}, "mean_interband_ε2_from_800_to_2500_nm": 32}, "ground_state": {"method": "r²SCAN", "program": "dft", "energy_above_hull_meV_per_atom": 26, "magnetic_order": "none"}, "notes_on_the_results": {"notes": ["The free electrons' plasma energy is 4.28 eV (4.3 across c and 4.2 along c). The mean ε₁ first rises through zero at 2.83 eV, but with an ε₂ of 6.4 that is too damped to count as a plasmon. The lowest zero that is sharp, or has little loss, is the plasmon at 11.15 eV.", "Up to 8 eV, the mean ε₂ of the transitions between bands has local peaks of 8.1 at 3.3 eV, 7.3 at 5.6 eV and 5.0 at 7.2 eV. It is already over 1 at 0.3 eV, the lowest energy that is looked at, so no onset is given. A clear window, in which it stays under 1 just above the plasmon, is looked for only where the plasmon lies under 5 eV.", "At 633 nm, depending on the polarisation, it reflects 65% across c and 72% along c, a contrast of 7 points.", "Between 0.5 and 5 eV, a small sphere of it in water absorbs with its most prominent peak at 3.75 eV, where its cross-section for each volume is 55 μm² per μm³ and ε is −1.3 + 5.6i for the polarisation that absorbs most. The sphere's plasmon needs ε₁ near −3.5 and a small ε₂.", "From 6.50 eV to 7.21 eV, ε₁ is negative for one polarisation and positive for another, and that is the widest of several such stretches. But to count as hyperbolic it has to be larger in size than ε₂ in both, and no such range is 0.05 eV wide. Within that stretch it comes nearest at 6.62 eV, where ε is −0.65 + 4.3i across c and 0.56 + 3.6i along c."]}, "run_times": {"this_property": ["r²SCAN single point with independent-particle optics (10 atoms, 252 k-points, 63-point k-mesh for the optics, 167 bands, k·p interpolation between the k-points): 2.5 min on 4 vCPUs (Intel Xeon)."]}}